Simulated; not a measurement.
{"formula": "RbCaPuBr6", "space_group": "P-31c", "property": "band gap", "method": {"name": "HSE06, without phonons or spin–orbit coupling", "program": "dft", "known_error": "We have no test on such magnets, and in our tests on four magnetic dioxides of actinides HSE06 missed the measured gap by 0.3 eV on average."}, "notes": ["The least direct gap is taken within one spin.", "Spin–orbit coupling, which is left out, splits a partly filled f shell, and may change this gap markedly.", "The remaining notes are on the crystal's structure and ground state.", "A partly filled 5f shell has several states in r²SCAN, and a calculation can end in one that is up to 0.1 eV per atom above the lowest, with another gap and another ranking of the magnetic orders.", "r²SCAN puts the filled 5f levels of plutonium too high and the empty ones too low, so the real gap may be much wider than r²SCAN's, as it was by 1.5 to 2 eV in our tests of three dioxides.", "r²SCAN+rVV10 can choose the wrong magnetic order, or give one to a crystal that really has none."], "caution": "The crystal's structure or ground state is in some doubt; see the notes after the results.", "structure": {"cell": {"a": 7.509, "c": 14.048}, "sites": [["Rb", "2b", 0, 0, 0], ["Ca", "2c", "1/3", "2/3", 0.25], ["Pu", "2d", "2/3", "1/3", 0.25], ["Br", "12i", 0.0006, 0.375, 0.6326]], "relaxed_in": "r²SCAN+rVV10", "starting_structure": "a calculated one from the Alexandria database"}, "values": {"band_gap_eV": 3.5, "gap_type": "indirect", "valence_top_at": "Γ", "conduction_bottom_at": "M", "least_direct_gap_eV": 3.53, "least_direct_gap_at": "Γ", "band_gap_with_spin_orbit_eV": null}, "ground_state": {"method": "r²SCAN+rVV10", "program": "dft", "energy_above_hull_meV_per_atom": 35, "band_gap_eV": 1.09, "band_gap_with_spin_orbit_eV": 0.94, "magnetic_order": "ferromagnetic", "kind_of_order_is_decided_in_this_method": false}, "notes_on_the_results": {"notes": ["Both edges belong to the majority spin.", "HSE06 with spin–orbit coupling isn't set up here for magnets. The change that the coupling makes in r²SCAN+rVV10 would leave a gap of 3.35 eV, but what it does to this partly filled shell there needn't hold in HSE06.", "The remaining notes are on the crystal's structure and ground state.", "The ground state's moments on plutonium are the spins alone, without the orbital moments that spin–orbit coupling brings. The real moments on plutonium, and their order, may be quite different, or they may vanish.", "The magnetic order is undecided, since the lowest states are too close to rank with confidence.", "A distortion to a lower symmetry strains the crystal by up to 0.3% and shifts atoms by up to 0.03 Å, which is averaged out in the structure that is given."]}, "run_times": {"this_property": ["HSE06 single point with band energies, 2 runs (18 atoms, 12 k-points, bands at 3 k-points, spin-polarised): 4.3 to 7.5 min each on 32 vCPUs.", "PBEsol+U single point, 2 runs (18 atoms, 4 k-points, spin-polarised): 9 to 20 s each on 4 vCPUs (AMD EPYC).", "PBEsol+U search for the lowest filling of the orbitals (18 atoms, 4 k-points, spin-polarised, light settings): 67 s on 4 vCPUs (AMD EPYC).", "Together these used 6.4 vCPU-hours."]}}